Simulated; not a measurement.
{"material": "Si₀.₈₁₂₅Ge₀.₀₆₂₅Sn₀.₁₂₅/Ge₀.₉₆₈₇₅Sn₀.₀₃₁₂₅ on Si₀.₂₅Ge₀.₇₅(001)", "family": "junctions of silicon, germanium and tin", "design": {"substrate": "Si0.25Ge0.75", "face": "001", "first": "Si0.8125Ge0.0625Sn0.125", "second": "Ge0.96875Sn0.03125"}, "junction": "Si₀.₈₁₂₅Ge₀.₀₆₂₅Sn₀.₁₂₅/Ge₀.₉₆₈₇₅Sn₀.₀₃₁₂₅ on Si₀.₂₅Ge₀.₇₅(001)", "substrate": "Si0.25Ge0.75", "face": "001", "method": "VASP. Each layer is strained to the substrate's lattice and relaxed in r²SCAN+rVV10. Its band edges are HSE06's, plus the shift that spin–orbit coupling gives the valence edge in r²SCAN. A superlattice of the two, relaxed in r²SCAN, lines them up. An alloy's conduction edge is the centre of its lowest unfolded valley. Its valence edge comes from the centre of its cell's three top levels, split again by the standard three-band formula, with its parents' calculated splitting under this strain and the cell's own strength of spin–orbit coupling.", "check_against_measurements": {"summary": "Against 19 measured junctions on (001), the barrier for holes missed by 0.10 eV on average, which passed narrowly. Most were measured by only one laboratory each, 17 have pure silicon as one side, and only three differ in tin, by up to 10%. The four barriers for electrons all join silicon to alloys with at most 35% germanium, so those in germanium-rich or tin alloys are unchecked, as are junctions of germanium with its tin alloys, the (110) face and the gaps.", "properties": {"barrier for holes": {"bar": "met", "least_change_taken_as_resolved": "0.2 eV"}, "barrier for electrons": {"bar": "missed, with only four measured junctions against the six needed, though those were 0.05 eV off on average", "least_change_taken_as_resolved": "0.2 eV"}}}, "limits": "The atoms are at rest and the interfaces abrupt. Each layer is taken as coherent and uniform, whether or not it could be grown so. This method's gaps are mostly too small, by up to about 0.3 eV in cubic III–V compounds, 0.5 in cubic II–VI ones and 0.9 in ZnO, so it can close a narrow gap that is really open. Against the centre of the top levels in cells of 256 atoms, in r²SCAN without spin–orbit coupling, an alloy's valence edge was mostly within 0.04 eV, but up to 0.12 too low in alloys of very unlike anions, whose highest, partly localised level lay up to 0.18 above it. The small cell also mixes the valleys, so the conduction edge can lie 0.3 eV above the cell's lowest level, and is then uncertain by about 0.1.", "definition": "A barrier is the step in energy that a carrier meets in passing from the first layer into the second, as the mean of the superlattice's two interfaces. For electrons it is the second layer's conduction edge less the first's, and for holes the first layer's valence edge less the second's.", "barriers_eV": {"HSE06": {"electrons": 0.335, "holes": -0.484}, "HSE06 with spin–orbit coupling": {"electrons": 0.335, "holes": -0.523}}, "alignment_as_calculated": "of type II, with electrons in the first layer and holes in the second, whose edges lie 0.26 eV apart", "first_layer": {"material": "Si0.8125Ge0.0625Sn0.125", "cell": "one special quasirandom structure of 32 atoms", "unstrained_a_by_Vegards_law_A": 5.583, "mean_strain_in_plane_percent": 0.23, "strain_along_growth_axis_percent": -0.34, "mean_tensile_stress_in_plane_GPa": 0.5, "mean_bond_lengths_A": {"Ge–Sn": 2.56, "Si–Ge": 2.42, "Si–Si": 2.375, "Si–Sn": 2.541, "Sn–Sn": 2.693}, "band_gap_eV": {"HSE06": 0.842, "HSE06 with spin–orbit coupling": 0.779}, "HSE06_valleys_above_conduction_edge_eV": {"Δ": [0.12, 0.11, 0.0], "X": [0.17, 0.18, 0.03], "L": [0.77, 0.75, 0.76, 0.74], "Γ": [1.74]}, "splitting_of_top_two_valence_bands_from_its_parents_under_this_strain_eV": 0.02, "small_cells_own_highest_level_above_the_valence_edge_eV": 0.062, "structure_before_relaxing": {"cell_A": [[7.914, 0.0, 0.0], [0.0, 7.914, 0.0], [0.0, 0.0, 11.142]], "symbols": ["Si", "Si", "Si", "Si", "Si", "Si", "Si", "Si", "Si", "Si", "Si", "Si", "Si", "Si", "Si", "Si", "Si", "Ge", "Sn", "Si", "Si", "Si", "Ge", "Si", "Si", "Sn", "Si", "Sn", "Si", "Si", "Si", "Sn"], "positions_A": [[0.0, 0.0, 0.696], [1.978, 0.0, 2.089], [1.978, 1.978, 3.482], [0.0, 1.978, 4.874], [0.0, 0.0, 6.267], [1.978, 0.0, 7.66], [1.978, 1.978, 9.053], [0.0, 1.978, 10.445], [0.0, 3.957, 0.696], [1.978, 3.957, 2.089], [1.978, 5.935, 3.482], [0.0, 5.935, 4.874], [0.0, 3.957, 6.267], [1.978, 3.957, 7.66], [1.978, 5.935, 9.053], [0.0, 5.935, 10.445], [3.957, 0.0, 0.696], [5.935, 0.0, 2.089], [5.935, 1.978, 3.482], [3.957, 1.978, 4.874], [3.957, 0.0, 6.267], [5.935, 0.0, 7.66], [5.935, 1.978, 9.053], [3.957, 1.978, 10.445], [3.957, 3.957, 0.696], [5.935, 3.957, 2.089], [5.935, 5.935, 3.482], [3.957, 5.935, 4.874], [3.957, 3.957, 6.267], [5.935, 3.957, 7.66], [5.935, 5.935, 9.053], [3.957, 5.935, 10.445]]}, "structure_after_relaxing": {"cell_A": [[7.914, 0.0, 0.0], [0.0, 7.914, 0.0], [0.0, 0.0, 11.128]], "symbols": ["Si", "Si", "Si", "Si", "Si", "Si", "Si", "Si", "Si", "Si", "Si", "Si", "Si", "Si", "Si", "Si", "Si", "Ge", "Sn", "Si", "Si", "Si", "Ge", "Si", "Si", "Sn", "Si", "Sn", "Si", "Si", "Si", "Sn"], "positions_A": [[0.055, 0.005, 0.623], [1.942, 0.03, 2.094], [1.947, 1.975, 3.514], [0.135, 1.971, 5.0], [0.046, 0.005, 6.279], [1.943, 0.011, 7.678], [1.957, 1.957, 9.036], [0.052, 1.963, 10.413], [0.139, 3.953, 0.544], [1.928, 3.922, 2.089], [1.867, 5.935, 3.374], [0.037, 5.957, 4.881], [0.029, 3.96, 6.26], [1.942, 3.941, 7.678], [1.865, 5.946, 8.916], [0.046, 5.948, 10.366], [3.912, 0.087, 0.754], [5.979, -0.048, 1.987], [5.937, 1.902, 3.645], [3.803, 1.968, 5.016], [3.918, 0.086, 6.407], [5.974, 0.012, 7.635], [5.957, 1.977, 9.073], [3.903, 1.954, 10.429], [3.806, 3.849, 0.679], [5.97, 4.02, 1.982], [6.063, 6.035, 3.483], [3.937, 5.951, 4.882], [3.93, 3.874, 6.387], [5.973, 3.943, 7.632], [6.053, 5.933, 8.944], [3.922, 5.943, 10.376]]}}, "second_layer": {"material": "Ge0.96875Sn0.03125", "cell": "one special quasirandom structure of 32 atoms", "unstrained_a_by_Vegards_law_A": 5.678, "mean_strain_in_plane_percent": -1.44, "strain_along_growth_axis_percent": 1.17, "mean_tensile_stress_in_plane_GPa": -2.2, "mean_bond_lengths_A": {"Ge–Ge": 2.438, "Ge–Sn": 2.559}, "band_gap_eV": {"HSE06": 0.693, "HSE06 with spin–orbit coupling": 0.591}, "HSE06_valleys_above_conduction_edge_eV": {"L": [0.0, 0.0, 0.0, 0.0], "Γ": [0.12], "Δ": [0.15, 0.15, 0.39], "X": [0.31, 0.31, 0.53]}, "splitting_of_top_two_valence_bands_from_its_parents_under_this_strain_eV": 0.108, "small_cells_own_highest_level_above_the_valence_edge_eV": 0.006, "structure_before_relaxing": {"cell_A": [[7.914, 0.0, 0.0], [0.0, 7.914, 0.0], [0.0, 0.0, 11.512]], "symbols": ["Ge", "Ge", "Ge", "Ge", "Ge", "Ge", "Ge", "Ge", "Ge", "Ge", "Ge", "Ge", "Ge", "Ge", "Ge", "Ge", "Ge", "Ge", "Ge", "Ge", "Ge", "Ge", "Ge", "Ge", "Ge", "Ge", "Ge", "Ge", "Ge", "Sn", "Ge", "Ge"], "positions_A": [[0.0, 0.0, 0.72], [1.978, 0.0, 2.159], [1.978, 1.978, 3.598], [0.0, 1.978, 5.037], [0.0, 0.0, 6.476], [1.978, 0.0, 7.915], [1.978, 1.978, 9.354], [0.0, 1.978, 10.793], [0.0, 3.957, 0.72], [1.978, 3.957, 2.159], [1.978, 5.935, 3.598], [0.0, 5.935, 5.037], [0.0, 3.957, 6.476], [1.978, 3.957, 7.915], [1.978, 5.935, 9.354], [0.0, 5.935, 10.793], [3.957, 0.0, 0.72], [5.935, 0.0, 2.159], [5.935, 1.978, 3.598], [3.957, 1.978, 5.037], [3.957, 0.0, 6.476], [5.935, 0.0, 7.915], [5.935, 1.978, 9.354], [3.957, 1.978, 10.793], [3.957, 3.957, 0.72], [5.935, 3.957, 2.159], [5.935, 5.935, 3.598], [3.957, 5.935, 5.037], [3.957, 3.957, 6.476], [5.935, 3.957, 7.915], [5.935, 5.935, 9.354], [3.957, 5.935, 10.793]]}, "structure_after_relaxing": {"cell_A": [[7.914, 0.0, 0.0], [0.0, 7.914, 0.0], [0.0, 0.0, 11.489]], "symbols": ["Ge", "Ge", "Ge", "Ge", "Ge", "Ge", "Ge", "Ge", "Ge", "Ge", "Ge", "Ge", "Ge", "Ge", "Ge", "Ge", "Ge", "Ge", "Ge", "Ge", "Ge", "Ge", "Ge", "Ge", "Ge", "Ge", "Ge", "Ge", "Ge", "Sn", "Ge", "Ge"], "positions_A": [[0.017, -0.0, 0.74], [1.978, -0.0, 2.154], [1.978, 1.961, 3.568], [0.015, 1.961, 5.003], [-0.0, 0.0, 6.467], [1.978, 0.0, 7.898], [1.978, 1.979, 9.33], [0.018, 1.963, 10.794], [0.001, 3.957, 0.72], [1.978, 3.957, 2.155], [1.978, 5.953, 3.568], [0.015, 5.953, 5.003], [0.083, 3.957, 6.382], [1.978, 3.957, 7.888], [1.978, 5.935, 9.33], [0.018, 5.951, 10.794], [3.94, -0.0, 0.74], [5.935, 0.0, 2.153], [5.935, 1.978, 3.588], [3.942, 1.961, 5.003], [3.957, 0.0, 6.467], [5.935, -0.0, 7.909], [5.935, 1.895, 9.415], [3.939, 1.963, 10.794], [3.956, 3.957, 0.72], [5.935, 3.957, 2.154], [5.935, 5.936, 3.588], [3.942, 5.953, 5.003], [3.874, 3.957, 6.382], [5.935, 3.957, 7.898], [5.935, 6.019, 9.415], [3.939, 5.951, 10.794]]}}, "superlattice_before_relaxing": {"cell_A": [[7.914, 0.0, 0.0], [0.0, 7.914, 0.0], [0.0, 0.0, 33.926]], "symbols": ["Si", "Si", "Si", "Si", "Si", "Si", "Si", "Si", "Si", "Si", "Si", "Si", "Si", "Si", "Si", "Si", "Si", "Ge", "Sn", "Si", "Si", "Si", "Ge", "Si", "Si", "Sn", "Si", "Sn", "Si", "Si", "Si", "Sn", "Si", "Si", "Si", "Si", "Si", "Si", "Si", "Si", "Si", "Ge", "Sn", "Si", "Si", "Sn", "Si", "Sn", "Ge", "Ge", "Ge", "Ge", "Ge", "Ge", "Ge", "Ge", "Ge", "Ge", "Ge", "Ge", "Ge", "Ge", "Ge", "Ge", "Ge", "Ge", "Ge", "Ge", "Ge", "Ge", "Ge", "Ge", "Ge", "Ge", "Ge", "Ge", "Ge", "Sn", "Ge", "Ge", "Ge", "Ge", "Ge", "Ge", "Ge", "Ge", "Ge", "Ge", "Ge", "Ge", "Ge", "Ge", "Ge", "Ge", "Ge", "Ge"], "positions_A": [[0.055, 0.005, 0.623], [1.942, 0.03, 2.094], [1.947, 1.975, 3.514], [0.135, 1.971, 5.0], [0.046, 0.005, 6.279], [1.943, 0.011, 7.678], [1.957, 1.957, 9.036], [0.052, 1.963, 10.413], [0.139, 3.953, 0.544], [1.928, 3.922, 2.089], [1.867, 5.935, 3.374], [0.037, 5.957, 4.881], [0.029, 3.96, 6.26], [1.942, 3.941, 7.678], [1.865, 5.946, 8.916], [0.046, 5.948, 10.366], [3.912, 0.087, 0.754], [5.979, 7.866, 1.987], [5.937, 1.902, 3.645], [3.803, 1.968, 5.016], [3.918, 0.086, 6.407], [5.974, 0.012, 7.635], [5.957, 1.977, 9.073], [3.903, 1.954, 10.429], [3.806, 3.849, 0.679], [5.97, 4.02, 1.982], [6.063, 6.035, 3.483], [3.937, 5.951, 4.882], [3.93, 3.874, 6.387], [5.973, 3.943, 7.632], [6.053, 5.933, 8.944], [3.922, 5.943, 10.376], [0.055, 0.005, 11.752], [1.942, 0.03, 13.222], [1.947, 1.975, 14.643], [0.135, 1.971, 16.128], [0.139, 3.953, 11.672], [1.928, 3.922, 13.217], [1.867, 5.935, 14.503], [0.037, 5.957, 16.009], [3.912, 0.087, 11.883], [5.979, 7.866, 13.115], [5.937, 1.902, 14.774], [3.803, 1.968, 16.145], [3.806, 3.849, 11.808], [5.97, 4.02, 13.11], [6.063, 6.035, 14.611], [3.937, 5.951, 16.011], [0.017, 0.0, 17.433], [1.978, 7.914, 18.847], [1.978, 1.961, 20.261], [0.015, 1.961, 21.696], [7.914, 0.0, 23.159], [1.978, 0.0, 24.591], [1.978, 1.979, 26.023], [0.018, 1.963, 27.487], [0.001, 3.957, 17.412], [1.978, 3.957, 18.848], [1.978, 5.953, 20.261], [0.015, 5.953, 21.696], [0.083, 3.957, 23.075], [1.978, 3.957, 24.581], [1.978, 5.935, 26.023], [0.018, 5.951, 27.487], [3.94, 0.0, 17.433], [5.935, 0.0, 18.846], [5.935, 1.978, 20.281], [3.942, 1.961, 21.696], [3.957, 0.0, 23.159], [5.935, 7.914, 24.602], [5.935, 1.895, 26.107], [3.939, 1.963, 27.487], [3.956, 3.957, 17.412], [5.935, 3.957, 18.847], [5.935, 5.936, 20.281], [3.942, 5.953, 21.696], [3.874, 3.957, 23.075], [5.935, 3.957, 24.591], [5.935, 6.019, 26.107], [3.939, 5.951, 27.487], [0.017, 0.0, 28.922], [1.978, 7.914, 30.335], [1.978, 1.961, 31.749], [0.015, 1.961, 33.184], [0.001, 3.957, 28.901], [1.978, 3.957, 30.337], [1.978, 5.953, 31.749], [0.015, 5.953, 33.184], [3.94, 0.0, 28.922], [5.935, 0.0, 30.334], [5.935, 1.978, 31.77], [3.942, 1.961, 33.184], [3.956, 3.957, 28.901], [5.935, 3.957, 30.335], [5.935, 5.936, 31.77], [3.942, 5.953, 33.184]]}, "superlattice_after_relaxing": {"cell_A": [[7.914, 0.0, 0.0], [0.0, 7.914, 0.0], [0.0, 0.0, 33.926]], "symbols": ["Si", "Si", "Si", "Si", "Si", "Si", "Si", "Si", "Si", "Si", "Si", "Si", "Si", "Si", "Si", "Si", "Si", "Ge", "Sn", "Si", "Si", "Si", "Ge", "Si", "Si", "Sn", "Si", "Sn", "Si", "Si", "Si", "Sn", "Si", "Si", "Si", "Si", "Si", "Si", "Si", "Si", "Si", "Ge", "Sn", "Si", "Si", "Sn", "Si", "Sn", "Ge", "Ge", "Ge", "Ge", "Ge", "Ge", "Ge", "Ge", "Ge", "Ge", "Ge", "Ge", "Ge", "Ge", "Ge", "Ge", "Ge", "Ge", "Ge", "Ge", "Ge", "Ge", "Ge", "Ge", "Ge", "Ge", "Ge", "Ge", "Ge", "Sn", "Ge", "Ge", "Ge", "Ge", "Ge", "Ge", "Ge", "Ge", "Ge", "Ge", "Ge", "Ge", "Ge", "Ge", "Ge", "Ge", "Ge", "Ge"], "positions_A": [[0.059, 0.008, 0.667], [1.963, 0.013, 2.091], [1.985, 1.973, 3.492], [0.132, 1.969, 4.94], [0.048, 0.017, 6.252], [1.942, 0.017, 7.654], [1.958, 1.959, 9.01], [0.051, 1.965, 10.379], [0.147, 3.936, 0.589], [1.957, 3.934, 2.085], [1.865, 5.933, 3.38], [0.043, 5.955, 4.885], [0.03, 3.947, 6.232], [1.94, 3.937, 7.653], [1.862, 5.947, 8.885], [0.043, 5.95, 10.331], [3.909, -0.032, 0.709], [5.961, 7.829, 1.978], [5.91, 1.897, 3.6], [3.811, 1.966, 5.014], [3.921, 0.085, 6.395], [5.978, 0.015, 7.61], [5.957, 1.978, 9.046], [3.903, 1.956, 10.396], [3.811, 3.975, 0.634], [5.955, 4.045, 1.974], [6.072, 6.029, 3.502], [3.938, 5.949, 4.878], [3.932, 3.872, 6.375], [5.977, 3.94, 7.607], [6.056, 5.933, 8.912], [3.923, 5.945, 10.344], [0.052, 0.007, 11.711], [1.936, 0.034, 13.177], [1.931, 1.978, 14.597], [0.146, 1.974, 16.118], [0.135, 3.954, 11.631], [1.921, 3.924, 13.172], [1.867, 5.937, 14.449], [0.032, 5.961, 15.936], [3.911, 0.094, 11.848], [5.981, 7.882, 13.077], [5.949, 1.908, 14.755], [3.787, 1.971, 16.075], [3.806, 3.847, 11.774], [5.972, 4.014, 13.073], [6.058, 6.04, 14.555], [3.937, 5.954, 15.949], [0.051, -0.03, 17.411], [1.954, 7.896, 18.91], [1.941, 1.964, 20.295], [0.011, 1.963, 21.756], [7.905, -0.007, 23.197], [1.981, -0.004, 24.614], [1.979, 1.978, 26.047], [0.011, 1.961, 27.51], [0.033, 4.002, 17.392], [1.953, 3.981, 18.911], [1.979, 5.955, 20.329], [-0.007, 5.956, 21.719], [0.076, 3.968, 23.111], [1.982, 3.961, 24.603], [1.982, 5.935, 26.053], [0.014, 5.949, 27.516], [3.904, 0.09, 17.506], [5.955, 0.024, 18.838], [5.967, 1.98, 20.305], [3.941, 1.963, 21.692], [3.962, 0.009, 23.176], [5.93, 7.914, 24.632], [5.935, 1.894, 26.131], [3.946, 1.961, 27.51], [3.918, 3.876, 17.488], [5.954, 3.94, 18.84], [5.929, 5.94, 20.264], [3.959, 5.954, 21.724], [3.879, 3.951, 23.092], [5.93, 3.956, 24.622], [5.932, 6.019, 26.134], [3.943, 5.949, 27.514], [0.008, 0.002, 28.952], [1.985, 7.922, 30.338], [1.996, 1.959, 31.761], [0.032, 1.956, 33.187], [-0.007, 3.95, 28.929], [1.985, 3.945, 30.339], [1.978, 5.949, 31.72], [0.065, 5.945, 33.206], [3.951, -0.002, 28.944], [5.931, -0.009, 30.383], [5.923, 1.975, 31.815], [3.928, 1.958, 33.251], [3.967, 3.954, 28.923], [5.932, 3.956, 30.38], [5.937, 5.929, 31.833], [3.893, 5.945, 33.202]]}, "run_times": ["r²SCAN+rVV10 relaxation of a strained layer in VASP, 2 runs (32 atoms): 1,509 to 2,323 s each on 16 vCPUs (AMD EPYC).", "r²SCAN and HSE06 levels of a strained layer in VASP, 2 runs (32 atoms): 582 to 3,648 s each on 16 vCPUs (AMD EPYC).", "r²SCAN levels of a strained layer, without and with spin–orbit coupling, in VASP, 2 runs (32 atoms): 386 to 929 s each on 16 vCPUs (AMD EPYC, Intel Xeon).", "r²SCAN relaxation of the superlattice in VASP (96 atoms): 3,260 s on 60 vCPUs (AMD EPYC)."]}